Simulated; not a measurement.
{"material": "amorphous SiO₂/largely crystalline HfO₂ with an oxide layer of 50% Bi and 50% Rb", "family": "dipole layers between amorphous silica and largely crystalline hafnia", "design": {"dopant": "Rb", "codopant": "Bi", "share": 50}, "added_cations_1e14_per_cm2": {"Bi": 3.63, "Rb": 3.63}, "method": "Learned potentials made this structure. NEP89 quenched the two films, and PET-MAD relaxed them, and then, with every mass set to 25 u, melted the middle of the stack at 5000 K, held it at 3200 K for 4.5 ps, cooled it to 1400 K in 9 ps and then to 100 K, and relaxed it. r²SCAN at 500 eV (PAW, Γ point, dipole correction) then relaxed it for up to 12 steps, towards 0.12 eV/Å. Atoms tagged 0 stayed where the potentials put them, and those tagged 2 moved as one body. The undoped stacks' and crystalline oxides' values were calculated beforehand in the DFT code, with the same PAW files. A threshold shift is the vacuum step of a blank, which is the same stack with a layer of HfO₂, less this stack's.", "check_against_measurements": "This method missed its check: for six elements, differences between mean shifts were 0.32 V off, where 0.25 was allowed and predicting no change gives 0.44. That supports a large change's direction, and not its size. The other quantities are unchecked. No measured shift was compared for Bi. No measured shift was compared for Rb.", "limits": "There is no silicon channel, gate metal or fixed charge, and the layer was put at the interface by hand. The potentials have no explicit long-range electrostatics. PET-MAD's energies favour large dipoles more than r²SCAN's do, so it probably exaggerates differences between layers. The slab's free faces can set its gap. The melt's height is fixed by an assumed volume for each oxide, which the added thickness mostly repeats.", "note": "This is one small glass. Its step scatters from glass to glass by 0.6 to 1.2 V, depending on the layer, so only the mean of many is a prediction. A state's shares are as the DFT code divides it among the atoms, and another division would give other shares.", "zero_of_the_shifts": "The blank only adds HfO₂ to HfO₂, which should shift nothing, yet its vacuum step lies 0.26 ± 0.05 V from that of the stack with no layer, for an unknown cause. So the zero of these shifts is unsure by about that much, and those from the blank were mostly more negative than the measured ones.", "threshold_shift_of_all_cells_V": {"mean": -1.422, "standard_error": 0.084, "cells": 125, "mean_from_the_stack_with_no_layer": -1.171}, "r2SCAN": {"vacuum_step_hafnia_less_silica_eV": -0.225, "slab_gap_eV": 3.767, "highest_filled_state_shares": {"Si": 0.0, "O": 0.79, "Hf": 0.02, "Rb": 0.01, "Bi": 0.17}, "lowest_empty_state_shares": {"Si": 0.07, "O": 0.51, "Hf": 0.06, "Rb": 0.11, "Bi": 0.25}, "threshold_shift_V": -1.303, "largest_force_left_eV_per_angstrom": 0.105, "dopants": {"Bi": {"effective_coordination_number": 3.5, "oxygen_bond_angstrom": 2.148, "share_of_its_oxygens_on_Si": 0.08, "share_of_its_oxygens_on_Hf": 0.75}, "Rb": {"effective_coordination_number": 4.89, "oxygen_bond_angstrom": 2.945, "share_of_its_oxygens_on_Si": 0.53, "share_of_its_oxygens_on_Hf": 0.53}}, "Si_O_Si_bridges": 46, "oxygens_on_one_Si": 4, "O_O_bonds": 0}, "structure_from_the_learned_potentials": {"cell_angstrom": [10.5, 10.5, 30.0], "elements": "Si O O O O O O O O O Si O Si O O Si Si Si O O O O Si O O O O O Si O O Si O O O Si Si O O O O O O O O Si O Si O O Si Si Si O Si Si Si Si O O Si O O Si O O O Si O O Si O O O Hf Hf Hf O O Hf Hf O O O O Hf O O O Hf O O Hf O O O Hf O O Hf Hf Hf O Hf O O O O Hf O Hf O O O Hf Hf O O O O Hf O Hf O Hf O O O O Hf O O O O O O O Hf O O O O Hf Hf O O Rb O O Rb Bi O Bi O O O Bi Rb Bi Rb", "tags": "1011111110001011000010010010010011111100010010001011111110001100110001112112111111112222111212121212212112212222211121222121221212221121112112221111111111111111", "positions_angstrom": [[6.982, 4.425, 11.752], [1.604, 3.578, 8.817], [9.053, 1.703, 9.673], [10.45, 3.433, 10.959], [8.078, 5.571, 12.079], [8.142, 9.834, 10.174], [7.103, 0.122, 12.66], [5.968, 4.769, 10.506], [5.62, 9.496, 10.727], [5.848, 6.997, 9.18], [1.526, 3.075, 7.284], [8.261, 9.441, 5.553], [9.255, 2.358, 11.106], [1.726, 1.472, 7.219], [9.951, 7.417, 11.955], [0.546, 7.933, 13.04], [8.939, 3.014, 6.199], [4.393, 4.19, 7.226], [9.164, 0.213, 7.676], [5.529, 4.785, 6.168], [4.251, 1.248, 10.643], [5.599, 0.946, 6.382], [9.341, 0.075, 6.058], [2.14, 3.258, 16.125], [7.541, 5.536, 7.737], [2.897, 3.779, 6.621], [2.115, 1.008, 12.299], [0.413, 10.182, 5.797], [8.28, 0.438, 8.996], [5.568, 9.084, 16.948], [4.138, 5.215, 8.459], [7.196, 8.347, 6.185], [1.388, 5.401, 10.843], [7.404, 8.087, 11.95], [1.489, 7.641, 9.829], [0.702, 0.268, 11.961], [1.643, 9.22, 9.612], [6.058, 4.35, 13.054], [1.435, 9.415, 8.037], [3.192, 10.084, 6.148], [8.231, 4.339, 5.496], [9.934, 1.291, 12.176], [5.116, 2.912, 7.922], [6.744, 0.899, 8.711], [8.472, 6.808, 9.854], [7.1, 5.345, 6.178], [7.702, 2.66, 7.223], [7.386, 6.855, 8.681], [3.056, 9.512, 10.326], [7.171, 6.848, 5.497], [1.376, 3.884, 10.365], [4.924, 5.805, 9.757], [3.343, 1.963, 11.777], [7.88, 3.071, 11.588], [4.445, 10.254, 9.987], [8.485, 7.011, 11.461], [7.076, 9.628, 11.455], [1.708, 10.411, 6.78], [7.702, 8.119, 7.715], [9.097, 1.572, 5.407], [4.841, 3.759, 13.939], [4.183, 2.496, 13.057], [4.488, 10.1, 8.377], [6.295, 1.896, 7.52], [1.982, 7.396, 12.431], [0.625, 10.176, 10.453], [5.653, 8.899, 6.203], [4.717, 10.113, 6.768], [10.487, 3.394, 6.71], [2.634, 3.258, 11.151], [2.231, 6.755, 10.956], [3.807, 6.423, 10.753], [4.725, 5.86, 24.592], [1.081, 5.87, 20.959], [5.03, 5.867, 19.218], [6.164, 9.363, 23.066], [10.244, 2.396, 19.038], [3.739, 4.179, 18.719], [3.779, 4.818, 14.512], [7.766, 0.741, 20.444], [2.384, 7.496, 20.416], [6.516, 0.718, 18.862], [6.392, 2.33, 20.929], [6.338, 5.823, 20.924], [2.283, 5.862, 24.541], [0.913, 2.362, 23.06], [9.976, 9.362, 24.592], [5.049, 0.613, 22.774], [3.604, 2.433, 20.623], [5.028, 2.243, 19.201], [9.007, 4.096, 18.745], [10.298, 7.612, 22.778], [5.486, 9.314, 18.896], [5.05, 7.611, 22.779], [6.594, 7.412, 18.881], [10.299, 4.113, 22.776], [10.28, 5.829, 19.152], [2.283, 2.362, 24.534], [6.226, 4.063, 18.955], [8.829, 4.11, 24.169], [6.166, 2.362, 23.071], [7.697, 4.072, 20.382], [9.976, 5.861, 24.592], [7.718, 7.43, 20.532], [3.612, 5.774, 20.66], [5.049, 4.11, 22.778], [2.325, 0.609, 22.579], [8.889, 2.435, 20.627], [0.914, 5.863, 23.066], [2.283, 9.365, 24.539], [3.577, 4.109, 24.167], [7.534, 2.364, 24.548], [7.577, 4.107, 22.585], [6.724, 9.344, 20.785], [2.412, 4.108, 20.391], [3.923, 3.868, 16.616], [7.577, 0.617, 22.585], [1.064, 2.345, 20.913], [7.576, 7.611, 22.584], [4.724, 9.361, 24.59], [3.577, 0.61, 24.164], [1.569, 1.285, 18.673], [6.163, 5.86, 23.068], [4.089, 0.168, 19.539], [3.578, 7.61, 24.168], [7.534, 9.365, 24.539], [9.435, 8.042, 19.719], [2.327, 4.113, 22.58], [1.584, 9.363, 20.852], [8.828, 7.611, 24.168], [9.977, 2.36, 24.589], [10.298, 0.611, 22.774], [4.112, 7.888, 19.404], [10.121, 1.964, 16.996], [4.724, 2.359, 24.593], [4.37, 2.053, 17.355], [0.221, 7.369, 14.478], [2.372, 0.713, 20.435], [7.534, 5.863, 24.541], [1.483, 7.015, 18.74], [0.981, 4.134, 18.967], [2.326, 7.611, 22.584], [0.914, 9.362, 23.064], [8.829, 0.611, 24.169], [0.609, 9.231, 16.953], [0.523, 9.582, 13.049], [1.13, 4.552, 13.83], [9.667, 6.719, 17.421], [5.463, 3.19, 15.318], [5.041, 0.466, 14.919], [9.223, 8.956, 17.847], [8.864, 5.748, 20.646], [4.993, 7.471, 15.684], [9.34, 0.374, 19.256], [3.158, 8.332, 15.636], [4.682, 5.911, 17.107], [1.372, 7.315, 16.432], [8.835, 0.216, 14.643], [1.531, 1.242, 16.585], [7.838, 4.588, 16.382]]}, "structure_after_r2SCAN": {"cell_angstrom": [10.5, 10.5, 30.0], "elements": "Si O O O O O O O O O Si O Si O O Si Si Si O O O O Si O O O O O Si O O Si O O O Si Si O O O O O O O O Si O Si O O Si Si Si O Si Si Si Si O O Si O O Si O O O Si O O Si O O O Hf Hf Hf O O Hf Hf O O O O Hf O O O Hf O O Hf O O O Hf O O Hf Hf Hf O Hf O O O O Hf O Hf O O O Hf Hf O O O O Hf O Hf O Hf O O O O Hf O O O O O O O Hf O O O O Hf Hf O O Rb O O Rb Bi O Bi O O O Bi Rb Bi Rb", "tags": "1011111110001011000010010010010011111100010010001011111110001100110001112112111111112222111212121212212112212222211121222121221212221121112112221111111111111111", "positions_angstrom": [[6.872, 4.318, 11.763], [1.604, 3.578, 8.817], [9.077, 1.675, 9.663], [10.343, 3.476, 10.917], [7.866, 5.534, 12.144], [8.121, 9.795, 10.127], [7.137, 0.141, 12.592], [5.896, 4.716, 10.503], [5.597, 9.447, 10.75], [5.848, 6.997, 9.18], [1.526, 3.075, 7.284], [8.261, 9.441, 5.553], [9.228, 2.324, 11.105], [1.726, 1.472, 7.219], [9.915, 7.182, 11.972], [0.485, 7.754, 13.054], [8.939, 3.014, 6.199], [4.393, 4.19, 7.226], [9.164, 0.213, 7.676], [5.529, 4.785, 6.168], [4.085, 1.117, 10.538], [5.599, 0.946, 6.382], [9.341, 0.075, 6.058], [2.204, 2.323, 15.997], [7.541, 5.536, 7.737], [2.897, 3.779, 6.621], [2.05, 0.688, 12.32], [0.413, 10.182, 5.797], [8.28, 0.438, 8.996], [5.709, 8.16, 16.837], [4.138, 5.215, 8.459], [7.196, 8.347, 6.185], [1.499, 5.288, 10.934], [7.427, 8.09, 11.96], [1.446, 7.481, 9.739], [0.577, 0.077, 11.98], [1.598, 9.076, 9.592], [5.935, 4.064, 13.033], [1.435, 9.415, 8.037], [3.192, 10.084, 6.148], [8.231, 4.339, 5.496], [9.932, 1.248, 12.148], [5.116, 2.912, 7.922], [6.744, 0.899, 8.711], [8.428, 6.74, 9.884], [7.1, 5.345, 6.178], [7.702, 2.66, 7.223], [7.386, 6.855, 8.681], [3.042, 9.3, 10.268], [7.171, 6.848, 5.497], [1.325, 3.812, 10.381], [4.917, 5.805, 9.759], [3.205, 1.699, 11.753], [7.838, 3.021, 11.547], [4.395, 10.123, 9.976], [8.414, 6.915, 11.498], [7.081, 9.611, 11.425], [1.708, 10.411, 6.78], [7.702, 8.119, 7.715], [9.097, 1.572, 5.407], [4.83, 3.275, 13.92], [4.146, 2.105, 12.981], [4.488, 10.1, 8.377], [6.295, 1.896, 7.52], [1.947, 7.446, 12.358], [0.561, 9.973, 10.473], [5.653, 8.899, 6.203], [4.717, 10.113, 6.768], [10.487, 3.394, 6.71], [2.421, 2.994, 11.226], [2.223, 6.708, 10.941], [3.814, 6.444, 10.749], [4.778, 4.838, 24.484], [1.124, 4.869, 20.834], [5.076, 4.896, 19.164], [6.216, 8.341, 22.957], [10.306, 1.409, 18.939], [3.776, 3.213, 18.644], [3.738, 4.242, 14.595], [7.808, -0.254, 20.351], [2.431, 6.494, 20.302], [6.585, -0.271, 18.748], [6.438, 1.32, 20.813], [6.402, 4.819, 20.826], [2.336, 4.84, 24.433], [0.966, 1.34, 22.952], [10.028, 8.34, 24.484], [5.102, -0.409, 22.666], [3.66, 1.43, 20.507], [5.087, 1.242, 19.086], [9.058, 3.095, 18.622], [10.35, 6.59, 22.669], [5.552, 8.324, 18.787], [5.103, 6.589, 22.67], [6.655, 6.403, 18.776], [10.352, 3.091, 22.668], [10.339, 4.828, 19.02], [2.336, 1.34, 24.425], [6.273, 3.075, 18.856], [8.882, 3.089, 24.061], [6.219, 1.34, 22.962], [7.751, 3.071, 20.271], [10.028, 4.84, 24.484], [7.784, 6.424, 20.424], [3.659, 4.782, 20.593], [5.102, 3.089, 22.67], [2.377, -0.412, 22.47], [8.939, 1.433, 20.507], [0.967, 4.841, 22.958], [2.336, 8.344, 24.43], [3.63, 3.088, 24.058], [7.587, 1.343, 24.44], [7.63, 3.086, 22.477], [6.786, 8.342, 20.657], [2.46, 3.109, 20.302], [3.94, 2.988, 16.58], [7.629, -0.405, 22.477], [1.114, 1.326, 20.802], [7.629, 6.59, 22.476], [4.777, 8.339, 24.481], [3.63, -0.412, 24.056], [1.66, 0.333, 18.56], [6.216, 4.839, 22.96], [4.144, -0.806, 19.38], [3.631, 6.588, 24.059], [7.586, 8.343, 24.43], [9.504, 7.037, 19.617], [2.38, 3.092, 22.471], [1.647, 8.355, 20.735], [8.881, 6.589, 24.06], [10.03, 1.338, 24.481], [10.35, -0.411, 22.666], [4.179, 6.914, 19.338], [10.205, 0.958, 16.898], [4.777, 1.337, 24.484], [4.473, 1.152, 17.192], [0.266, 7.106, 14.466], [2.437, -0.294, 20.317], [7.587, 4.841, 24.432], [1.599, 5.968, 18.591], [1.037, 3.125, 18.865], [2.379, 6.59, 22.475], [0.967, 8.34, 22.956], [8.882, -0.411, 24.06], [0.749, 8.325, 17.101], [0.288, 9.414, 13.074], [1.097, 3.934, 13.906], [9.751, 5.74, 17.306], [5.509, 2.552, 15.19], [4.947, -0.274, 14.752], [9.301, 8.048, 17.791], [8.917, 4.74, 20.516], [4.998, 6.558, 15.628], [9.402, -0.645, 19.178], [3.225, 7.524, 15.716], [4.75, 4.998, 17.077], [1.422, 6.484, 16.357], [8.606, -0.132, 14.796], [1.628, 0.287, 16.479], [7.751, 3.932, 16.412]]}, "run_times": ["melt and quench of 2 cells with the learned potential PET-MAD, 64 runs (160 atoms): 1,852 to 6,949 s each on 4 vCPUs (AMD EPYC, Intel Xeon).", "r²SCAN relaxation, 125 runs (160 atoms): 99 to 931 s each on 16 vCPUs (AMD EPYC, Intel Xeon).", "HSE06 single point, 3 runs (160 atoms): 389 to 431 s each on 16 vCPUs (AMD EPYC)."]}